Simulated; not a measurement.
{"formula": "RbSn2Br5", "space_group": "I4/mcm", "property": "the gap and the moments in a hybrid functional", "method": {"name": "a hybrid functional, starting from the crystal as relaxed in r²SCAN+rVV10", "program": "dft", "settings": {"hybrid": "r2SCAN0"}, "run_in": "r²SCAN0", "as_run": ["The DFT code calculated the crystal as relaxed in r²SCAN+rVV10, with no atom moved, in r²SCAN0, which has 25% exact exchange at every range, with the rest of exchange and correlation from r²SCAN."], "in_general": "Bands and any moments are made self-consistent in the hybrid from the ground state's magnetic order, with atoms held and without spin–orbit coupling. The less a crystal screens, the more exact exchange it needs. In our tests against 125 nonmagnetic solids' measured gaps, HSE06 was mostly nearer where PBE0 gave under 5 eV, which averaged 0.5 too wide. PBE0 was nearer above. Beyond 6.5 eV both fell short. The DFT code gives the levels and the moments, and our own scripts find the band edges among them."}, "notes": ["The DFT code calculated the crystal as relaxed in r²SCAN+rVV10, with no atom moved, in r²SCAN0, which has 25% exact exchange at every range, with the rest of exchange and correlation from r²SCAN."], "values": {"band_gap_by_r²SCAN0_in_eV": 3.91}, "structure": {"cell": {"a": 8.355, "c": 14.604}, "sites": [["Rb", "4a", 0, 0, 0.25], ["Sn", "8h", 0.1777, 0.6777, 0], ["Br", "4c", 0, 0, 0], ["Br", "16l", 0.1605, 0.6605, 0.364]], "relaxed_in": "r²SCAN+rVV10", "starting_structure": "a calculated one from the Materials Project"}, "notes_on_the_results": {"notes": ["Band gap (r²SCAN0): 3.91 eV, indirect, from a point near k = (0.3, 0.3, 1) to the zone-boundary point k = (0, 0, 1). The least direct gap is 4.15 eV, at a point near k = (0.04, 0.03, 0.98). r²SCAN+rVV10's own gap is 2.54 eV, and its least direct gap is 2.77 eV. Here k is in the reciprocal axes of the conventional cell."]}, "run_times": {"this_calculation": ["r²SCAN0 single point with band energies (16 atoms, 16 k-points, bands at 4 k-points): 25 s on 16 vCPUs (AMD EPYC)."]}}